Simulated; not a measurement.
{"formula": "HfZr3Ni2", "space_group": "P4mm", "property": "orbital make-up of the electronic states", "method": {"name": "r²SCAN, with Löwdin's projections of the states", "program": "our DFT code", "known_error": "In our tests on 61 crystals, our DFT code and VASP agreed within 0.05 eV on a centre and 1 point on a share nine times in ten, but another choice of orbitals often changes a share by 10 to 60% of itself, and typically moves a centre by 0.1 eV, or by 0.3 for an early metal's d and 0.7 for a metal's p."}, "notes": ["Our DFT code projects the states on free atoms' orbitals, made orthogonal by Löwdin's method, and our own script averages over energy, so counts and shares are approximate.", "A shell's centre is the mean energy of the middle 80% of its filled states, over all its element's atoms, and its marks are the means around their 10% and 90% points. Its count includes its share of the bonds, so a formally empty shell has one too.", "Energies are from the Fermi level, and states are counted down to −12 eV, or −17 for Hf 5d and Zr 4d. A shell may have gaps between its marks, so its centre is a mean and needn't be a level. Weight in a distant band can pull a mark far out, and the centre too.", "Densities of states are of both spins, and are converged to about 5%, except beside narrow peaks and in dips. Those at the Fermi level are averaged over about 0.1 eV, so beside a steep edge they take in its tail.", "The rest of the states lies in shells that aren't named, such as most elements' outer s, or in no orbital, as between the atoms. Most metals' empty p shells aren't projected on, so their neighbours' counts and shares take in part of that weight.", "These states are calculated without spin–orbit coupling, which would split Hf 5d."], "caution": "The crystal's structure or ground state is in some doubt; see the notes after the results.", "values": {"filled_shells": {"Hf 5d": {"electrons_per_atom": 3.1, "centre_eV": -1.89, "lower_mark_eV": -3.8, "upper_mark_eV": -0.4}, "Zr 4d": {"electrons_per_atom": 3.2, "centre_eV": -1.73, "lower_mark_eV": -3.6, "upper_mark_eV": -0.4}, "Ni 3d": {"electrons_per_atom": 8.8, "centre_eV": -2.23, "lower_mark_eV": -3.1, "upper_mark_eV": -1.0}}, "states_at_the_fermi_level_per_eV_per_atom": 0.72, "mean_states_per_eV_per_atom_in_ranges_from_the_fermi_level": {"−1.5 to 0 eV": 1.1, "−0.3 to 0 eV": 0.81, "0 to 0.3 eV": 0.78, "0 to 1.5 eV": 0.89}, "shares_at_the_fermi_level_percent": {"Zr 4d": 48, "Ni 3d": 22, "Hf 5d": 14, "the rest": 16}, "states_at_the_fermi_level_per_eV_per_atom_of_its_element": {"Hf 5d": 0.61, "Zr 4d": 0.7, "Ni 3d": 0.48}}, "structure": {"cell": {"a": 3.211, "c": 10.667}, "sites": [["Hf", "1a", 0, 0, 0], ["Zr", "1a", 0, 0, 0.3001], ["Zr", "1b", 0.5, 0.5, 0.4998], ["Zr", "1b", 0.5, 0.5, 0.8041], ["Ni", "1a", 0, 0, 0.6496], ["Ni", "1b", 0.5, 0.5, 0.1441]], "relaxed_in": "r²SCAN", "starting_structure": "a calculated one from the Open Quantum Materials Database"}, "ground_state": {"method": "r²SCAN", "program": "our DFT code", "energy_above_hull_meV_per_atom": 72, "magnetic_order": "antiferromagnetic"}, "notes_on_the_results": {"notes": ["Within 1.5 eV of the Fermi level the density of states, per eV and atom and averaged over about 0.1 eV, is highest (2.20) at −0.70 eV. It stays above half of that from −0.93 to −0.48 eV. Within 1.5 eV of the Fermi level it is lowest (0.51) at +0.40 eV.", "The remaining notes are on the crystal's structure and ground state.", "Another structure of this formula, one from OQMD in space group Fmm2, lies 60 meV per atom below the crystal.", "Only some starts reach its moments, and DFT often gives such a metal moments that the real one lacks, so this one's may not be real."]}, "run_times": {"this_property": ["Our DFT code, r²SCAN single point with density of states (12 atoms, 256 k-points, 1,350-point k-mesh for the density of states, spin-polarised): 3.9 min on 16 vCPUs (Intel Xeon)."]}}